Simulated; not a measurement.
{"formula": "C6H4CrErNO6", "space_group": "P2_12_12_1", "property": "refractive index and optical absorption", "method": {"name": "r²SCAN+rVV10 by independent particles, moved to HSE06's gap, without excitons, local fields, phonons or spin–orbit coupling", "program": "our DFT code", "known_error": "We have no test with 4f electrons held in the core, and in our tests on 54 other crystals with direct gaps over 1.2 eV, it missed the refractive index measured below the gap by 3% on average."}, "notes": ["The 4f electrons of Er are held in the core, so every transition from or to them is missing, and the real crystal can absorb light below these onsets.", "The chromate ion also absorbs light below this gap, by an excitation within the ion, so the gap is no edge of absorption. The onsets and the Abbe number are then too high, and the index too low.", "The onsets share the error of HSE06's gap. We have no test on chromates, and in our tests on 35 oxides of other early transition metals with wide gaps, HSE06 lay 1.0 eV above the measured edge of absorption on average.", "Coordinates of k are in the reciprocal axes of the conventional cell.", "The remaining notes are on the crystal's structure and ground state.", "Er is calculated as trivalent, with its 4f electrons held in the core, so their moment and levels are left out. Its PAW file is pslibrary's, regenerated with an added f projector that was set by agreement with VASP.", "The gap in r²SCAN+rVV10 is usually too narrow, but the 4f levels that are left out, above all Pr's and Tb's, can really lie inside a wide gap, and make the real one narrower still."], "structure": {"cell": {"a": 6.54, "b": 6.908, "c": 18.844}, "sites": [["N", "4a", 0.2334, 0.0408, 0.3941], ["H", "4a", 0.0317, 0.6991, 0.1172], ["H", "4a", 0.0148, 0.1307, 0.9145], ["H", "4a", 0.1213, 0.6859, 0.9885], ["H", "4a", 0.0865, 0.162, 0.0445], ["Er", "4a", 0.1171, 0.8577, 0.7759], ["Cr", "4a", 0.1703, 0.6208, 0.2798], ["C", "4a", 0.0135, 0.1135, 0.4916], ["C", "4a", 0.0629, 0.121, 0.4203], ["C", "4a", 0.1068, 0.0353, 0.6161], ["C", "4a", 0.1433, 0.0161, 0.5379], ["C", "4a", 0.1491, 0.0639, 0.938], ["C", "4a", 0.1895, 0.0827, 0.0101], ["O", "4a", 0.0379, 0.1974, 0.6356], ["O", "4a", 0.0429, 0.1543, 0.2636], ["O", "4a", 0.1282, 0.5579, 0.3592], ["O", "4a", 0.1466, 0.8952, 0.6561], ["O", "4a", 0.1781, 0.5439, 0.7396], ["O", "4a", 0.1838, 0.1841, 0.7759]], "relaxed_in": "r²SCAN+rVV10", "starting_structure": "a measured one from the Crystallography Open Database"}, "values": {"refractive_index_at_long_wavelengths": 1.91, "electronic_permittivity": 3.67, "refractive_index_at_589_nm": 1.98, "refractive_index_at_589_nm_by_polarisation": {"along a": 1.99, "along b": 1.91, "along c": 2.05}, "birefringence_at_long_wavelengths": 0.129, "birefringence_at_589_nm": 0.141, "abbe_number": 18, "onset_of_direct_absorption_at_1_per_μm_eV": 3.69, "onset_above_band_gap_eV": 0.1, "onset_of_direct_absorption_at_10_per_μm_eV": 4.06, "direct_absorption_at_589_nm_per_μm": 0, "efficiency_of_an_ideal_solar_cell_0.5_μm_thick_by_direct_absorption_percent": 0.5}, "ground_state": {"method": "r²SCAN+rVV10", "program": "our DFT code", "energy_above_hull_meV_per_atom": 270, "magnetic_order_without_4f_moments": "none"}, "notes_on_the_results": {"notes": ["Every transition is moved up by 0.87 eV, which makes the least direct gap 3.68 eV, as in HSE06. The band gap in HSE06 is 3.59 eV, and without phonons nothing is absorbed between the two.", "The transition across r²SCAN+rVV10's least direct gap, at the zone-boundary point k = (0.5, 0, 0.5), is weak: its Kane energy 2|p|²/m is 0.01 eV, as a mean over polarisations (0.00 along a, 0.00 along b and 0.04 along c). Several states lie at each end, and the Kane energy is summed over those at one end. The first transition at that point whose mean Kane energy is 1 eV or more lies 0.77 eV higher.", "The polarisations' onsets lie close together: their spread, from where one reaches 1 per μm to where all do, is 0.08 eV.", "Up to 11 eV, the mean ε₂, smoothed by 0.1 eV, has 5 peaks, of which the lowest in energy and the most prominent are 2.6 at 4.5 eV, 3.4 at 5.1 eV, 5.6 at 6.3 eV and 3.3 at 8.1 eV."]}, "run_times": {"this_property": ["Our DFT code, HSE06 single point with band energies (76 atoms, 12 k-points, bands at 8 k-points): 16 min on 32 vCPUs (AMD EPYC).", "Our DFT code, r²SCAN+rVV10 single point with independent-particle optics (76 atoms, 18 k-points, 424 bands, k·p interpolation between the k-points): 1.7 min on 16 vCPUs (AMD EPYC).", "Our DFT code, r²SCAN+rVV10 single point with independent-particle optics (76 atoms, 18 k-points, 1 k-point for the optics, 150 empty bands): 1.8 min on 16 vCPUs (AMD EPYC).", "Together these used 9.6 vCPU-hours."]}}